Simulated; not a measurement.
{"formula": "C18H12MnN2O4", "space_group": "P-1", "property": "Bader charges", "method": {"name": "r²SCAN+rVV10, with Bader's analysis of the density", "program": "our DFT code", "known_error": "In our tests on over 100 crystals, our DFT code's and VASP's mean charges of an element differed by 0.01 e in the median, and by about 0.3 e at most, in perchlorates, where our DFT code's match a calculation with all the electrons."}, "notes": ["Sites are numbered by element in the order of the structure's list, and are given only where an element's atoms differ by 0.05 e or more.", "A Bader charge is not an oxidation state: in a salt it's usually smaller, and in an alloy it also counts how the atoms share the space.", "Our own script averages the atoms' charges, and gives any maximum of the density on a bond between two like atoms of a non-metal or metalloid to those atoms.", "The remaining notes are on the crystal's structure and ground state.", "Without a U, the gap in r²SCAN+rVV10 of a compound with moments on an open d shell can be several times too narrow.", "r²SCAN+rVV10 can choose the wrong magnetic order, or give one to a crystal that really has none."], "caution": "The crystal's structure or ground state is in some doubt; see the notes after the results.", "values": {"mean_charges_e": {"N": -1.35, "H": 0.09, "Mn": 1.57, "C": 0.29, "O": -1.29}, "charges_of_unlike_sites_e": {"H1": 0.1, "H2": 0.09, "H3": 0.05, "H4": 0.07, "H5": 0.11, "H6": 0.11, "H7": 0.07, "H8": 0.08, "H9": 0.08, "H10": 0.13, "H11": 0.07, "H12": 0.09, "C1": -0.04, "C2": 1.71, "C3": -0.04, "C4": -0.03, "C5": 0.54, "C6": 0.53, "C7": 1.71, "C8": -0.02, "C9": -0.04, "C10": 0.54, "C11": -0.04, "C12": 0.55, "C13": -0.02, "C14": -0.03, "C15": -0.03, "C16": -0.01, "C17": -0.03, "C18": -0.03}, "mean_basin_volumes_Å3": {"N": 13.9, "H": 6.3, "Mn": 10.6, "C": 10.3, "O": 16.5}}, "structure": {"cell": {"a": 8.578, "b": 9.043, "c": 11.58, "alpha": 88.64, "beta": 112.67, "gamma": 107.5}, "sites": [["N", "2i", 0.2231, 0.3451, 0.0485], ["N", "2i", 0.2028, 0.6082, 0.311], ["H", "2i", 0.0553, 0.1406, 0.0741], ["H", "2i", 0.0172, 0.4395, 0.3535], ["H", "2i", 0.049, 0.7435, 0.5163], ["H", "2i", 0.0794, 0.8918, 0.7065], ["H", "2i", 0.2432, 0.1362, 0.2931], ["H", "2i", 0.2086, 0.457, 0.5793], ["H", "2i", 0.3804, 0.1914, 0.4928], ["H", "2i", 0.3334, 0.9616, 0.1376], ["H", "2i", 0.4158, 0.7928, 0.831], ["H", "2i", 0.3819, 0.4376, 0.7396], ["H", "2i", 0.4139, 0.5448, 0.0423], ["H", "2i", 0.4054, 0.7778, 0.2857], ["Mn", "2i", -0.0234, 0.6224, 0.1319], ["C", "2i", 0.0183, 0.0841, 0.6063], ["C", "2i", 0.0364, 0.1781, 0.7175], ["C", "2i", 0.0261, 0.8555, 0.51], ["C", "2i", 0.0439, 0.9384, 0.6161], ["C", "2i", 0.1803, 0.2337, 0.1195], ["C", "2i", 0.1518, 0.5201, 0.3926], ["C", "2i", 0.2174, 0.7133, 0.9692], ["C", "2i", 0.2876, 0.2332, 0.2446], ["C", "2i", 0.2601, 0.5304, 0.5185], ["C", "2i", 0.3799, 0.4576, 0.1019], ["C", "2i", 0.3608, 0.863, 0.9827], ["C", "2i", 0.368, 0.7095, 0.3546], ["C", "2i", 0.4482, 0.3538, 0.3015], ["C", "2i", 0.4079, 0.9793, 0.0785], ["C", "2i", 0.4534, 0.8845, 0.9042], ["C", "2i", 0.433, 0.6361, 0.565], ["C", "2i", 0.4945, 0.467, 0.2257], ["C", "2i", 0.5135, 0.2733, 0.5208], ["O", "2i", 0.035, 0.8837, 0.2093], ["O", "2i", 0.1197, 0.3233, 0.7309], ["O", "2i", 0.16, 0.6178, 0.8729], ["O", "2i", 0.1678, 0.6881, 0.0589]], "relaxed_in": "r²SCAN+rVV10", "starting_structure": "a measured one from the Crystallography Open Database"}, "ground_state": {"method": "r²SCAN+rVV10", "program": "our DFT code", "energy_above_hull_meV_per_atom": 203, "magnetic_order": "antiferromagnetic"}, "notes_on_the_results": {"notes": ["The basins leave out 7% of the cell, where the density is under 0.001 electrons per bohr³.", "The remaining notes are on the crystal's structure and ground state.", "The crystal's relaxation moved far from the starting structure.", "Its volume ends 10% smaller and its cell's b ends 12% shorter than in the measured structure from which it began, which is beyond the usual error."]}, "run_times": {"this_property": ["Our DFT code, r²SCAN+rVV10 single point with Bader charges (148 atoms, 36 k-points, spin-polarised): 14 min on 16 vCPUs (AMD EPYC)."]}}